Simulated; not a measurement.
{"material": "amorphous Si₆₄Ti₂₅Al₁₁ oxide", "family": "silicate glasses and oxynitrides", "design": {"base": "Si", "second": "Ti", "second_percent": 25, "third": "Al", "third_percent": 11, "fourth": null, "fourth_percent": 0, "nitrogen": 0}, "nominal_atomic_percent": {"Al": 3.74, "O": 66.04, "Si": 21.73, "Ti": 8.49}, "method": "One cell of this glass, which learned potentials quenched from the melt and DFT then relaxed. One cell's values scatter about the glass's. Springs kept the hot anions from pairing. So fast a quench leaves more disorder than a real glass has, and the composition may really crystallise or unmix. VASP then calculated the cells in r²SCAN+rVV10 at one k-point, without spin. A cell counts as relaxed if no force is over 0.15 eV/Å. A learned potential proposes how the ions follow a strain or a field, and directions in which it slides are pinned. That can leave one cell's modulus a fifth too high. The moduli are Voigt's averages, an upper bound. Neighbours are counted within 1.32 times the cation's usual distance to its three nearest anions, and their means are over the cations. The mean bond length averages each kind of bond's median. The formation energy is from the elements' crystals and molecules, whose runs had their own cutoff and k-meshes, with no correction. The electrons' responses are plain r²SCAN's. The spectrum is of independent electrons on a finer mesh, with the empty bands raised by HSE06's shift. Tauc's line is fitted where α is 30,000 to 200,000 per cm, and no gap is given where it ends well below the cells' lowest transitions. The index is at 633 nm, from ε∞ in a finite field, with that spectrum's dispersion.", "check_against_measurements": {"summary": "Against measurements on dense films and bulk glasses of oxides and oxynitrides, this method's mean error, and its root-mean-square error in a change, were: density 1% low and 5% (45 cases); Young's modulus 18% low and 21% (29 cases); index 1% high and 3% (34 cases); dielectric constant κ 3% low and 37% (76 cases); Tauc gap 13% low and 23% (31 cases, and 1 with no value). Over amorphous materials of all sorts, they were 1% high and 2% for 50 bond lengths, and 1% high and 13% for 53 coordination numbers. No formation energy or thermal conductivity was compared.", "properties": {"density": {"bar": "met", "least_change_taken_as_resolved": "12%"}, "Young's modulus": {"bar": "missed, with an error in a change of 21% (23% among films), against a bar of 11% and 64% for predicting no change", "least_change_taken_as_resolved": "26%"}, "refractive index": {"bar": "missed, with an error in a change of 4.1% among films, against a bar of 3.5% and 19% for predicting no change", "least_change_taken_as_resolved": "7%"}, "dielectric constant κ": {"bar": "missed, with an error in a change of 37% (45% among films), against a bar of 15% and 90% for predicting no change", "least_change_taken_as_resolved": "45%"}, "Tauc gap": {"bar": "missed, with an error in a change of 23%, against a bar of 9% and 39% for predicting no change", "least_change_taken_as_resolved": "26%"}, "mean bond length": {"bar": "missed, with an error in a change of 2.7% among films, against a bar of 2% and 22% for predicting no change", "least_change_taken_as_resolved": "4%"}, "mean coordination number": {"bar": "missed, with an error in a change of 13% (15% among films), against a bar of 10% and 69% for predicting no change", "least_change_taken_as_resolved": "17%"}}}, "atoms_in_the_cell": {"Al": 4, "O": 66, "Si": 22, "Ti": 8}, "density_g_per_cm3": 2.58, "youngs_modulus_gpa": 80.276, "mean_coordination": 4.235, "mean_bond_length_angstrom": 1.701, "formation_energy_ev_per_atom": -3.049, "bulk_modulus_gpa": 52.413, "shear_modulus_gpa": 32.246, "failures": [], "structure_from_the_learned_potential": {"cubic_cell_side_angstrom": 11.187, "positions_angstrom": {"Al": [[4.516, 1.407, 8.249], [3.301, 3.858, 8.139], [1.591, 2.968, 1.234], [2.113, 10.856, 4.956]], "O": [[10.393, 0.394, 7.654], [2.929, 9.099, 8.83], [1.866, 9.146, 5.597], [1.865, 0.247, 9.933], [10.263, 6.071, 2.863], [9.779, 0.047, 1.742], [5.837, 3.144, 1.633], [0.01, 3.851, 3.973], [5.076, 0.073, 0.481], [10.656, 4.832, 6.362], [0.731, 10.101, 0.752], [10.112, 2.365, 5.904], [7.681, 7.158, 0.144], [7.55, 9.229, 5.557], [1.023, 8.07, 10.232], [8.592, 6.963, 4.489], [8.417, 9.623, 0.144], [0.718, 4.436, 1.514], [0.181, 6.162, 8.51], [7.258, 10.907, 2.188], [0.674, 0.419, 5.505], [7.507, 1.86, 0.468], [2.032, 10.73, 3.198], [10.449, 8.68, 5.35], [0.621, 8.297, 3.124], [8.704, 4.213, 4.539], [7.522, 0.17, 7.335], [5.596, 8.726, 1.35], [7.135, 2.751, 6.849], [0.582, 1.566, 1.176], [4.737, 4.99, 3.608], [2.901, 2.132, 8.572], [9.152, 0.07, 5.309], [5.307, 2.604, 4.823], [10.304, 0.353, 10.38], [8.754, 1.971, 8.874], [0.133, 8.706, 7.856], [9.75, 7.745, 9.868], [5.16, 9.356, 9.992], [4.27, 4.564, 9.352], [6.419, 0.255, 5.001], [8.993, 8.925, 2.643], [6.963, 6.118, 2.59], [5.087, 6.04, 0.23], [7.486, 7.053, 6.918], [2.277, 2.867, 10.841], [3.693, 0.411, 5.203], [4.956, 1.177, 2.961], [3.623, 6.573, 5.364], [6.194, 6.251, 9.003], [5.296, 8.386, 7.641], [2.01, 4.646, 7.337], [4.541, 2.927, 7.164], [4.467, 10.937, 7.862], [6.07, 1.658, 8.978], [0.292, 2.268, 9.146], [6.016, 7.213, 4.741], [1.641, 5.867, 3.586], [5.719, 4.943, 5.995], [8.334, 4.147, 1.616], [2.955, 3.058, 2.405], [3.173, 9.403, 0.542], [1.033, 6.889, 6.156], [7.493, 8.561, 9.066], [6.727, 4.231, 10.57], [3.157, 8.244, 3.077]], "Si": [[8.353, 8.305, 10.397], [0.711, 5.544, 7.108], [10.423, 0.784, 6.064], [4.79, 9.675, 0.327], [5.047, 0.93, 4.564], [7.203, 3.435, 0.698], [7.681, 10.808, 5.812], [10.153, 3.801, 5.216], [10.211, 1.243, 9.026], [8.599, 10.163, 1.666], [6.599, 7.553, 8.171], [5.525, 5.23, 10.058], [7.386, 1.63, 8.071], [5.023, 5.951, 4.896], [10.985, 0.287, 0.695], [4.468, 9.485, 8.512], [0.426, 5.042, 2.935], [5.788, 3.365, 6.226], [11.15, 7.641, 9.11], [1.761, 1.854, 9.733], [7.428, 7.631, 5.413], [0.541, 8.469, 6.314]], "Ti": [[6.248, 7.024, 1.202], [6.214, 1.001, 1.489], [10.077, 7.97, 3.692], [1.875, 9.357, 2.193], [1.947, 9.627, 10.286], [2.323, 7.359, 4.36], [8.503, 5.291, 3.069], [4.556, 3.289, 2.97]]}}, "structure_relaxed_by_dft": {"cubic_cell_side_angstrom": 11.169, "positions_angstrom": {"Al": [[4.496, 1.407, 8.226], [3.287, 3.852, 8.111], [1.594, 2.968, 1.228], [2.117, 10.841, 4.945]], "O": [[10.391, 0.384, 7.641], [2.923, 9.067, 8.825], [1.869, 9.14, 5.588], [1.877, 0.249, 9.93], [10.25, 6.073, 2.869], [9.763, 0.045, 1.748], [5.84, 3.161, 1.63], [11.16, 3.846, 3.957], [5.06, 0.079, 0.47], [10.621, 4.848, 6.333], [0.733, 10.072, 0.765], [10.097, 2.37, 5.912], [7.651, 7.136, 0.153], [7.542, 9.218, 5.535], [1.018, 8.041, 10.249], [8.588, 6.948, 4.483], [8.397, 9.603, 0.15], [0.715, 4.434, 1.497], [0.189, 6.145, 8.497], [7.233, 10.887, 2.194], [0.678, 0.428, 5.482], [7.496, 1.854, 0.453], [2.052, 10.723, 3.185], [10.428, 8.681, 5.361], [0.625, 8.298, 3.133], [8.662, 4.205, 4.536], [7.506, 0.161, 7.328], [5.595, 8.722, 1.359], [7.127, 2.739, 6.846], [0.586, 1.565, 1.168], [4.72, 4.993, 3.601], [2.885, 2.132, 8.544], [9.141, 0.081, 5.293], [5.309, 2.613, 4.809], [10.301, 0.323, 10.364], [8.741, 1.952, 8.872], [0.155, 8.692, 7.867], [9.727, 7.724, 9.855], [5.161, 9.334, 9.971], [4.256, 4.555, 9.327], [6.418, 0.267, 4.985], [8.968, 8.899, 2.641], [6.945, 6.094, 2.607], [5.072, 6.033, 0.232], [7.486, 7.036, 6.901], [2.297, 2.861, 10.827], [3.693, 0.42, 5.195], [4.951, 1.193, 2.948], [3.615, 6.561, 5.381], [6.179, 6.242, 8.982], [5.289, 8.371, 7.613], [2.004, 4.637, 7.292], [4.534, 2.926, 7.148], [4.447, 10.918, 7.846], [6.044, 1.651, 8.972], [0.287, 2.263, 9.145], [6.0, 7.217, 4.73], [1.637, 5.857, 3.582], [5.723, 4.945, 5.988], [8.344, 4.139, 1.601], [2.94, 3.053, 2.413], [3.171, 9.388, 0.533], [1.026, 6.888, 6.139], [7.479, 8.549, 9.05], [6.713, 4.224, 10.54], [3.162, 8.216, 3.072]], "Si": [[8.329, 8.282, 10.387], [0.703, 5.539, 7.082], [10.411, 0.788, 6.052], [4.789, 9.656, 0.324], [5.046, 0.938, 4.548], [7.202, 3.434, 0.686], [7.672, 10.794, 5.801], [10.115, 3.797, 5.204], [10.197, 1.227, 9.017], [8.579, 10.145, 1.672], [6.592, 7.54, 8.149], [5.508, 5.226, 10.038], [7.368, 1.618, 8.072], [5.017, 5.948, 4.891], [10.974, 0.277, 0.702], [4.461, 9.462, 8.494], [0.421, 5.037, 2.922], [5.788, 3.366, 6.217], [11.135, 7.617, 9.116], [1.763, 1.854, 9.72], [7.421, 7.62, 5.398], [0.545, 8.47, 6.315]], "Ti": [[6.224, 7.006, 1.223], [6.208, 1.001, 1.477], [10.064, 7.962, 3.702], [1.885, 9.336, 2.199], [1.936, 9.606, 10.267], [2.324, 7.336, 4.362], [8.49, 5.278, 3.057], [4.552, 3.292, 2.958]]}}, "run_times": ["melt and quench on the learned potential PET-MAD-S 1.6 (with VASP's single points, to correct its pressure), 6 runs (100 to 103 atoms): 3,034 to 3,644 s each on 4 vCPUs (Intel Xeon).", "r²SCAN+rVV10 relaxation in VASP, 6 runs (100 to 103 atoms): 368 to 3,049 s each on 16 vCPUs (AMD EPYC).", "r²SCAN response to a field in VASP, 4 runs (100 to 103 atoms): 1,483 to 2,791 s each on 16 vCPUs (AMD EPYC).", "r²SCAN response to a field in VASP (again, by damped steps, as the Born charges had missed their sum rule), 3 runs (100 to 103 atoms): 1,230 to 3,230 s each on 16 vCPUs (AMD EPYC, Intel Xeon).", "r²SCAN+rVV10 force constants in VASP, 4 runs (100 to 103 atoms): 491 to 1,132 s each on 16 vCPUs (AMD EPYC, Intel Xeon).", "r²SCAN+rVV10 elastic constants in VASP, 6 runs (100 to 103 atoms): 1,077 to 2,987 s each on 16 vCPUs (AMD EPYC, Intel Xeon).", "HSE06 levels in VASP, 4 runs (100 to 103 atoms): 187 to 316 s each on 16 vCPUs (AMD EPYC).", "r²SCAN optical spectrum in VASP, 4 runs (100 to 103 atoms): 395 to 961 s each on 16 vCPUs (AMD EPYC, Intel Xeon)."]}